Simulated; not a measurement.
{"formula": "Mg2MnWO6", "space_group": "R3", "property": "refractive index and optical absorption", "method": {"name": "r²SCAN+U by independent particles, moved to HSE06's gap, without excitons, local fields, phonons or spin–orbit coupling", "program": "dft", "known_error": "We have no test on magnets, and in our tests on 54 other crystals with direct gaps over 1.2 eV, it missed the refractive index measured below the gap by 3% on average."}, "notes": ["In a magnet one shift for all transitions is crude, and those within an ion's own shell, which colour many such crystals, are missing. If p, d or f levels of W form a band edge, spin–orbit coupling mixes them, which can brighten a weak or forbidden transition, though not one that parity forbids.", "Spin–orbit coupling, which is left out, narrows the band gap by an estimated 0.11 eV, and may move the onsets by as much.", "The onsets share the error of HSE06's gap. In our tests on 44 magnetic insulators of 3d metals, HSE06 missed the measured gap, mostly an edge of absorption, by 0.7 eV on average, and was usually too wide.", "The remaining notes are on the crystal's structure and ground state.", "In our tests on oxides of divalent Mn or Ni, the gap in r²SCAN with a U was mostly too narrow, by up to 1.8 eV.", "With spin–orbit coupling a gap in r²SCAN+U is usually too narrow, so it needn't be nearer the real one than the gap without.", "r²SCAN+U can choose the wrong magnetic order, or give one to a crystal that really has none."], "structure": {"cell": {"a": 5.182, "c": 14.025}, "sites": [["Mg", "3a", 0, 0, 0], ["Mg", "3a", 0, 0, 0.4999], ["Mn", "3a", 0, 0, 0.2167], ["W", "3a", 0, 0, 0.7035], ["O", "9b", 0.0035, 0.6424, 0.4338], ["O", "9b", 0.0077, 0.291, 0.6093]], "relaxed_in": "r²SCAN+U (U = 1.7 eV on Mn and 3 eV on W)", "starting_structure": "a calculated one from the Materials Project"}, "values": {"refractive_index_at_long_wavelengths": 2.11, "electronic_permittivity": 4.44, "refractive_index_at_589_nm": 2.21, "refractive_index_at_589_nm_by_polarisation": {"across c": 2.21, "along c": 2.2}, "birefringence_at_long_wavelengths": 0.019, "birefringence_at_589_nm": 0.018, "abbe_number": 13, "onset_of_direct_absorption_at_1_per_μm_eV": 3.29, "onset_above_band_gap_eV": 0.05, "onset_of_direct_absorption_at_10_per_μm_eV": 3.45, "direct_absorption_at_589_nm_per_μm": 0, "efficiency_of_an_ideal_solar_cell_0.5_μm_thick_by_direct_absorption_percent": 2.2}, "ground_state": {"method": "r²SCAN+U", "program": "dft", "energy_above_hull_meV_per_atom": 17, "magnetic_order": "antiferromagnetic"}, "notes_on_the_results": {"notes": ["Every transition is moved up by 0.81 eV, which makes the least direct gap 3.29 eV, as in HSE06. The band gap in HSE06 is 3.24 eV, and without phonons nothing is absorbed between the two.", "The transition across r²SCAN+U's least direct gap is weak: its Kane energy 2|p|²/m is 0.16 eV, as a mean over polarisations (0.21 across c and 0.07 along c). The first transition at that point whose mean Kane energy is 1 eV or more lies 2.76 eV higher.", "Up to 10 eV, the mean ε₂, smoothed, has peaks of 5.5 at 3.8 eV and 5.9 at 6.2 eV."]}, "run_times": {"this_property": ["HSE06 single point with band energies (20 atoms, 32 k-points, bands at 5 k-points, spin-polarised): 45 s on 16 vCPUs (AMD EPYC).", "r²SCAN+U single point with independent-particle optics, 2 runs (20 atoms, 196 k-points, spin-polarised): 37 s (1 k-point for the optics, 47 empty bands) and 16 min (72 empty bands) on 16 vCPUs (AMD EPYC).", "Together these used 4.7 vCPU-hours."]}}